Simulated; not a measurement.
{"formula": "LaGaO3", "space_group": "Pnma", "property": "how the gap and the moments change with volume and pressure", "method": {"name": "a calculation under pressure, starting from the crystal as relaxed in vdW-DF2", "program": "VASP 6.6.1", "run_in": "vdW-DF2", "as_run": ["VASP calculated the response to pressure, in vdW-DF2."], "in_general": "The crystal is held at 2% less and more volume, or 1% if its gap is narrow, with its shape and atoms relaxed, in the ground state's own method and magnetic order. The gap is that method's own, and not a hybrid's. No slope counts where the two sides differ widely, as when another band edge or spin state takes over. Our DFT code or VASP gives each cell's forces, stress, moments and levels. Our DFT code relaxes the atoms, and our own scripts do so for VASP, whose stress they correct for its cutoff. They also choose the cells and take differences."}, "values": {"gap's_slope_with_the_logarithm_of_the_volume_in_eV": -8.91, "gap's_slope_with_pressure_in_meV_per_GPa": 66.9, "least_direct_gap's_slope_with_the_logarithm_of_the_volume_in_eV": -9.05, "growth_of_the_moments_for_1%_more_volume_in_%": null, "bulk_modulus_under_hydrostatic_pressure_in_GPa": 133}, "structure": {"cell": {"a": 5.713, "b": 8.038, "c": 5.668}, "sites": [["La", "4c", 0.0365, 0.25, 0.4926], ["Ga", "4a", 0, 0, 0], ["O", "4c", -0.0176, 0.25, 0.9218], ["O", "8d", 0.212, 0.5417, 0.7127]], "relaxed_in": "vdW-DF2", "starting_structure": "a measured one from the Crystallography Open Database"}, "notes_on_the_results": {"notes": ["VASP calculated the response to pressure, in vdW-DF2.", "Under pressure: with 2% less and more volume (steps of 0.02 in ln V), and the shape and atoms relaxed, the pressure changes by +2.79 and −2.54 GPa, which is a bulk modulus of 133 GPa. Each 1% of volume changes a by 0.45%, b by 0.31% and c by 0.24%.", "The vdW-DF2 gap changes by +183 meV when squeezed and by −174 meV when stretched, so dE/d ln V is −8.91 eV and dE/dP is 66.9 meV per GPa.", "The least direct gap changes by +185 meV when squeezed and by −177 meV when stretched, so its dE/d ln V is −9.05 eV and its dE/dP is 68.0 meV per GPa."]}, "run_times": {"this_calculation": ["The learned potential PET-OMat, finite-difference Hessian to precondition DFT's relaxation, 8 runs (20 atoms): 8 to 13 s each on 4 vCPUs (Intel Xeon), summing to 83 s.", "VASP, vdW-DF2 relaxation in a fixed cell, 8 runs (20 atoms, 150 k-points): from 6.2 min (2 steps) to 10 min (4 steps) on 32 vCPUs, summing to 60 min.", "VASP, vdW-DF2 single point with band energies, 3 runs (20 atoms, 36 k-points, bands at 48 k-points): 2.9 to 4.4 min each on 32 vCPUs, summing to 11 min.", "Together these used 38 vCPU-hours."]}}